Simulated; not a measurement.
{"material": "amorphous Si₇₀Al₃₀ oxynitride with 26% N", "nominal_atomic_percent": {"Al": 11.38, "N": 16.14, "O": 45.94, "Si": 26.54}, "how_its_cells_were_made": "The learned potential PET-MAD-S 1.6 cooled 6 melts of about 101 atoms (starting temperature 3900 to 4400 K) at 86 to 97 K/ps, with its pressure corrected to DFT's, to 45% of their starting temperature, and then to 300 K in a few ps. VASP, in r²SCAN+rVV10 without spin, then relaxed each glass's atoms and volume at 0 K. Springs kept the hot anions from pairing. So fast a quench leaves more disorder than a real glass has, and the composition may really crystallise or unmix.", "cell": "Number 6 of 6. One cell's values scatter about the glass's.", "atoms_in_the_cell": {"Al": 11, "N": 15, "O": 46, "Si": 26}, "structure": {"method": "A learned potential's quench, last relaxed in r²SCAN+rVV10 by our DFT code.", "cubic_cell_side_angstrom": 10.543, "positions_angstrom": {"Al": [[9.01, 1.26, 7.77], [7.96, 2.22, 2.68], [8.39, 10.53, 4.43], [5.91, 8.66, 4.11], [5.12, 0.92, 3.53], [7.58, 6.88, 8.65], [2.83, 10.23, 3.31], [8.46, 6.49, 6.03], [9.74, 8.31, 8.12], [0.68, 9.53, 1.74], [6.12, 4.07, 1.95]], "N": [[5.93, 9.47, 7.76], [9.26, 7.05, 9.4], [4.15, 3.98, 2.21], [7.03, 9.67, 5.13], [8.15, 7.95, 7.15], [1.02, 8.38, 7.65], [4.46, 9.53, 10.23], [3.68, 1.73, 0.44], [5.85, 7.17, 9.3], [2.94, 6.94, 5.82], [6.08, 1.03, 9.62], [2.28, 6.34, 3.08], [5.77, 7.47, 5.64], [0.03, 7.92, 2.4], [9.66, 2.59, 2.14]], "O": [[10.32, 10.35, 0.52], [0.05, 4.68, 8.96], [8.66, 1.57, 9.69], [10.38, 5.21, 2.77], [0.61, 2.32, 4.37], [6.71, 3.56, 6.02], [2.33, 5.86, 8.16], [3.03, 3.2, 8.14], [9.84, 5.59, 6.54], [3.82, 7.11, 0.55], [0.86, 6.12, 0.51], [1.71, 2.94, 2.02], [5.7, 0.33, 1.65], [9.76, 9.53, 4.35], [4.29, 4.95, 9.62], [8.17, 1.79, 4.63], [6.97, 2.72, 0.96], [2.28, 0.41, 8.46], [4.54, 5.18, 6.97], [2.15, 9.04, 4.34], [6.85, 3.5, 8.92], [10.27, 1.1, 6.61], [9.11, 4.85, 0.51], [6.22, 2.51, 3.34], [0.83, 3.49, 6.69], [7.32, 1.22, 7.28], [7.8, 4.23, 2.74], [5.99, 5.53, 0.99], [3.44, 8.36, 8.14], [1.07, 0.45, 2.71], [9.34, 10.07, 8.62], [8.94, 3.26, 7.49], [7.77, 9.75, 0.3], [4.58, 1.26, 7.54], [0.47, 7.23, 4.92], [7.96, 0.33, 2.66], [5.44, 1.31, 5.22], [4.58, 5.54, 4.29], [6.64, 8.52, 2.48], [7.44, 5.51, 7.41], [1.88, 8.84, 10.12], [4.56, 9.77, 3.72], [2.58, 9.26, 1.8], [2.35, 1.53, 6.17], [3.49, 1.41, 3.1], [8.57, 7.06, 4.39]], "Si": [[6.77, 8.69, 6.44], [3.55, 5.24, 3.09], [6.65, 2.3, 5.03], [0.58, 2.04, 2.76], [9.86, 7.96, 3.99], [3.05, 1.64, 7.63], [4.84, 0.62, 0.19], [0.83, 2.06, 5.92], [2.05, 9.37, 8.59], [7.11, 2.28, 9.97], [10.26, 4.36, 7.43], [9.04, 10.5, 10.18], [4.55, 6.31, 5.76], [3.27, 2.52, 1.8], [0.75, 6.4, 2.12], [3.25, 8.63, 0.48], [5.03, 6.16, 10.43], [5.98, 0.61, 7.96], [2.01, 7.47, 4.5], [9.29, 4.27, 2.02], [10.09, 5.77, 10.1], [5.05, 8.6, 8.89], [3.54, 4.73, 8.21], [7.03, 9.86, 1.74], [2.28, 7.25, 7.34], [7.39, 3.9, 7.45]]}}, "density": {"method": "The volume that VASP's r²SCAN+rVV10 gave after the learned potential's quench.", "known_error": "It was 4% from the measured density (root mean square) in 45 oxide glasses and dense films.", "g_per_cm3": 2.8}, "thermal_conductivity": {"method": "Calculated by the harmonic theory of Allen and Feldman, in r²SCAN+rVV10 without spin, by our plane-wave PAW DFT code. That relaxed the cell's atoms again at its volume, to 0.003 eV/Å, and found its force constants by perturbation theory, at 500 eV and Γ. They were interpolated to 4×4×4 wavevectors, with the long-ranged forces of the Born charges. A mode's diffusivity sums its couplings to the others by the heat flux, and we gave that sum's delta function a Gaussian's standard deviation of 1.6 meV, which is four spacings of the lower half of the modes. The modes have Bose–Einstein statistics, and the structure is frozen at every temperature. Anharmonicity, the long free paths of sound waves, any electrons' heat and a film's interfaces are left out.", "known_error": "It usually reads low, and it failed its check on films. For about 55 bulk oxide glasses at room temperature, it gave a median 0.8 of the measured value, and 0.65 to 1.1 for eight in ten. About a quarter of those were measured as diffusivities, which we multiplied by our own heat capacities. For 19 oxide and nitride films the median was 0.8 too, but that range was 0.5 to 1.6, and it predicted the changes between one laboratory's films no better than assuming none. In–Zn and In–Ga–Zn oxides read 0.45 to 0.75, and no oxide of Hf or Zr could be checked. Other temperatures are nearly unchecked, and the cold values can be much lower still, as Si₃N₄'s was at 100 K.", "at_300_k_w_per_m_k": 1.13, "along_x_y_and_z_at_300_k_w_per_m_k": [1.11, 1.15, 1.12], "by_temperature_w_per_m_k": {"100 K": 0.478, "150 K": 0.72, "200 K": 0.898, "250 K": 1.03, "300 K": 1.13, "400 K": 1.26, "500 K": 1.34, "600 K": 1.39}}, "dielectric_response": {"method": "Perturbation theory in r²SCAN+rVV10 by our DFT code, on a shifted 2×2×2 mesh, with the ions' part from the harmonic modes at Γ. One soft mode can dominate that part in a cell.", "known_error": "These weren't themselves checked against measurements. In 356 oxide cells both constants were a median 2% above those of a method in VASP, whose static constant erred by about 25% against measured oxides. That one was 1.6 to 1.8 times too high for five of nine films with much La or Zr, and only 0.4 to 0.6 of the four highest measured constants, those of Nb₂O₅, SrTa₂O₆, LaLuO₃ and a bismuth borate.", "electronic_dielectric_constant": 2.85, "static_dielectric_constant": 6.16, "mean_born_charges_e": {"Al": 2.78, "N": -2.13, "O": -1.78, "Si": 3.21}}, "run_times": ["r²SCAN+rVV10 relaxation, perturbation theory with a field and Allen–Feldman sums in our DFT code (98 atoms): 332 s on 16 vCPUs (AMD EPYC)."]}